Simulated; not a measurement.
{"formula": "KLiInF5", "space_group": "C2/c", "property": "relaxed structure and formation energy", "method": {"name": "r²SCAN", "program": "dft", "known_error": "On oxides and halides in our tests, it missed measured formation enthalpies by 0.07 eV per atom and volumes by 1% on average. Its competing phases and elements may have used any of our builds. Put on one zero, their energies agreed within 0.13 meV per atom in nine of ten, but about one magnetic run in fifty ended in another state."}, "notes": ["A learned potential took the relaxation's first steps, and DFT finished it. No distortion of lower symmetry was looked for, except any that an order of spins or orbitals brings, so the crystal may be unstable against one.", "The hull is built from a list of measured and predicted phases of these elements, in the same method. Most of those were relaxed by a learned potential and then loosely by DFT, which in a few left the potential's cell as it was.", "A label such as F1 counts that element's sites, in the structure's order.", "The formation energy is relative to bcc K, bcc Li, tetragonal In and F₂ molecules.", "Our list of phases has no other structure of this formula, so none was compared.", "The gap of a halide in r²SCAN is typically 25 to 35% too narrow, by our tests."], "structure": {"cell": {"a": 7.118, "b": 9.656, "c": 7.87, "beta": 113.64}, "sites": [["K", "4e", 0, 0.34, 0.25], ["Li", "4e", 0, 0.6888, 0.25], ["In", "4a", 0, 0, 0], ["F", "4e", 0, 0.073, 0.25], ["F", "8f", 0.096, 0.196, 0.6084], ["F", "8f", 0.1991, 0.4343, 0.9104]], "relaxed_in": "r²SCAN", "before_relaxation": {"source": "a calculated one from the Alexandria database", "space_group": "C2/c", "cell": {"a": 7.231, "b": 9.855, "c": 8.024, "beta": 113.8}, "sites": [["K", "4e", 0, 0.3379, 0.25], ["Li", "4e", 0, 0.6888, 0.25], ["In", "4a", 0, 0, 0], ["F", "4e", 0, 0.072, 0.25], ["F", "8f", 0.0935, 0.1954, 0.6063], ["F", "8f", 0.1986, 0.4364, 0.908]]}}, "values": {"formation_energy_eV_per_atom": -2.989, "energy_above_hull_meV_per_atom": 13, "cohesive_energy_eV_per_atom": 4.14, "band_gap_eV": 6.08, "gap_is_direct": false, "least_direct_gap_eV": 6.1, "density_g_per_cm3": 3.43, "volume_Å3_per_atom": 15.48, "magnetic_order": "none", "dimensions_of_bonding": 3, "is_polar": false, "nearest_neighbours_Å": {"Li–F": 1.89, "In–F": 2.07, "K–F": 2.58}, "neighbours": {"K": "7 F at 2.58 to 2.97 Å", "Li": "4 F at 1.89 Å [LiF₄ tetrahedron, angles 102 to 114°]", "In": "6 F (2 at 2.07, 2 at 2.08 and 2 at 2.09 Å) [InF₆ octahedron]", "F1": "2 In at 2.09 Å (141° apart) and 1 K at 2.58 Å", "F2": "1 Li at 1.89 Å, 1 In at 2.08 Å and 2 K at 2.66 and 2.97 Å", "F3": "1 Li at 1.89 Å, 1 In at 2.07 Å and 1 K at 2.63 Å"}, "shortest_distances_of_other_pairs_Å": {"K–Li": 3.37, "Li–In": 3.59, "K–In": 3.65, "In–In": 3.94}, "lowest_mixture_of_other_formulas": [{"formula": "K2LiInF6", "space_group": "Fm-3m", "share_of_atoms": 0.625, "formation_energy_eV_per_atom": -3.032, "structure_is_from": "the Materials Project"}, {"formula": "LiInF4", "space_group": "I4_1/a", "share_of_atoms": 0.375, "formation_energy_eV_per_atom": -2.953, "structure_is_from": "our own calculations"}], "energy_above_that_mixture_meV_per_atom": 13}, "notes_on_the_results": {"notes": ["Through its 4 F, Li shares corners with 4 In. Through its 6 F, In shares corners with 4 Li and 2 In (In–F–In 141°). That count leaves out K.", "The relaxed crystal is itself among the listed phases, one from Alexandria.", "No moments survive from a start with parallel spins.", "The band gap is indirect, from a point near k = (0.35, 0, −0.56) to Γ. The least direct gap lies at Γ. Here k is in the reciprocal axes of the conventional cell."]}, "run_times": {"relaxation_and_ground_state": ["The learned potential PET-MAD, first guess at the structure, which DFT may not use (16 atoms): 14 s on 4 vCPUs (AMD EPYC).", "r²SCAN single point, 2 runs (16 atoms): 11 s (45 k-points, spin-polarised) and 16 s (160 k-points) on 4 vCPUs (Intel Xeon 6975P-C).", "r²SCAN relaxation (16 atoms, 45 k-points, 4 steps): 12 s on 4 vCPUs (Intel Xeon 6975P-C).", "r²SCAN single point with band energies, 2 runs (16 atoms, 45 k-points): 20 s (bands at 45 k-points) and 60 s (bands at 114 k-points) on 4 vCPUs.", "Together these used 8.9 vCPU-minutes."]}}